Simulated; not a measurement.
{"series": "added HCl (1/2 for each (1×1) cell), on H-ended (100) faces of the class: group IV", "what_changes": "the material, and with it the slab's cell and thickness", "about": "These values are gathered from the members' own records, and the series may have further members that aren't given here. A pair of members is compared in the methods that have both. The methods disagree on it if two put it in opposite orders, each by more than any stated margin, and it's otherwise too close to tell if one is within that margin. Signs are counted likewise. A percentage is null where the mean size is within the margin. Agreement between methods doesn't show that they're right.", "quantities": [{"quantity": "the mean energy of HCl(g) → HCl(surface, split or whole), in eV", "methods_and_checks": ["r²SCAN+rVV10, on the lowest structures that a search on learned potentials and DFT's relaxations found. A mean or a change counts from the starting surface. RPBE, rev-vdW-DF2 and HSE06 are single points on the r²SCAN+rVV10 structures and lattice, and of those only rev-vdW-DF2 has dispersion. The cell keeps the untreated lattice, so a modified layer can be strained. Energies have no zero-point, thermal or spin–orbit terms, and none is a barrier. Against measurements, r²SCAN+rVV10 overbound atoms on metals by a mean 12% of their bonds (28% for halogens), where RPBE erred by 5%, and its shifts of levels were off by 38%. Both missed our marks. No binding energy was checked on a semiconductor."], "members": [{"member": "Ge(100)-(2×1), with one H on each dimer atom, at 3.1 per nm²", "note": "Back bonds broken in the cell: 4. Added atoms that lie beneath a neighbour: 0. Atoms other than H, N, O, S and halogens that lie over 1.2 Å from the starting places that they best match: 1 Ge (up to 4.3 Å; 1 lifted by over 1.5 Å, and at most 2.3). Still whole: 0 of the 4 HCl.", "r²SCAN+rVV10": -0.54, "RPBE": -0.09, "rev-vdW-DF2": -0.44, "HSE06": -0.3}, {"member": "Si(100)-(2×1), with one H on each dimer atom, at 3.4 per nm²", "note": "Back bonds broken in the cell: 4. Added atoms that lie beneath a neighbour: 0. Atoms other than H, N, O, S and halogens that lie over 1.2 Å from the starting places that they best match: 1 Si (up to 4.2 Å; 1 lifted by over 1.5 Å, and at most 2.3). Still whole: 0 of the 4 HCl.", "r²SCAN+rVV10": -0.96, "RPBE": -0.46, "rev-vdW-DF2": -0.89, "HSE06": -0.7}, {"member": "Si₀.₅Ge₀.₅(100)-(2×1), with one H on each dimer atom, at 3.3 per nm²", "note": "Back bonds broken in the cell: 5. Added atoms that lie beneath a neighbour: 0. Atoms other than H, N, O, S and halogens that lie over 1.2 Å from the starting places that they best match: 1 Si (up to 5.6 Å; 1 lifted by over 1.5 Å, and at most 2.4). Still whole: 0 of the 4 HCl. New bonds among the surface's own atoms: 1 Ge–Si.", "r²SCAN+rVV10": -0.92, "RPBE": -0.42, "rev-vdW-DF2": -0.82, "HSE06": -0.66}], "agreement": {"margin": 0.03, "all methods": {"on_each_member's_sign": {"agree": 3, "disagree": 0}, "on_each_pair's_order": {"agree": 3, "disagree": 0}}, "RPBE against r²SCAN+rVV10": {"on_each_member's_sign": {"agree": 3, "disagree": 0}, "on_each_pair's_order": {"agree": 3, "disagree": 0}, "mean_difference": 0.483, "mean_absolute_difference_as_percent_of_the_mean_size": 59.9, "mean_absolute_difference_in_changes_between_members_as_percent_of_their_mean_size": 11.9}, "rev-vdW-DF2 against r²SCAN+rVV10": {"on_each_member's_sign": {"agree": 3, "disagree": 0}, "on_each_pair's_order": {"agree": 3, "disagree": 0}, "mean_difference": 0.09, "mean_absolute_difference_as_percent_of_the_mean_size": 11.2, "mean_absolute_difference_in_changes_between_members_as_percent_of_their_mean_size": 7.1}, "HSE06 against r²SCAN+rVV10": {"on_each_member's_sign": {"agree": 3, "disagree": 0}, "on_each_pair's_order": {"agree": 3, "disagree": 0}, "mean_difference": 0.253, "mean_absolute_difference_as_percent_of_the_mean_size": 31.4, "mean_absolute_difference_in_changes_between_members_as_percent_of_their_mean_size": 4.8}}}, {"quantity": "the rise of the vacuum level over the slab's inside, in eV", "methods_and_checks": ["r²SCAN+rVV10, on the lowest structures that a search on learned potentials and DFT's relaxations found. A mean or a change counts from the starting surface. RPBE, rev-vdW-DF2 and HSE06 are single points on the r²SCAN+rVV10 structures and lattice, and of those only rev-vdW-DF2 has dispersion. The cell keeps the untreated lattice, so a modified layer can be strained. Energies have no zero-point, thermal or spin–orbit terms, and none is a barrier. Against measurements, r²SCAN+rVV10 overbound atoms on metals by a mean 12% of their bonds (28% for halogens), where RPBE erred by 5%, and its shifts of levels were off by 38%. Both missed our marks. No binding energy was checked on a semiconductor. A rebuilt layer's shift of levels depends on the structure that its search ended in, which all the methods share. In 76 such layers a second search moved it by a mean 22% (0.24 eV) in r²SCAN+rVV10, and by up to 2 eV, with a change of sign. It moved 78 plain overlayers' shifts by a mean 4%, and seven of those by 0.05 to 0.5 eV."], "members": [{"member": "Ge(100)-(2×1), with one H on each dimer atom, at 3.1 per nm²", "r²SCAN+rVV10": 0.84, "RPBE": 0.82, "rev-vdW-DF2": 0.82, "HSE06": 0.87}, {"member": "Si(100)-(2×1), with one H on each dimer atom, at 3.4 per nm²", "r²SCAN+rVV10": 0.5, "RPBE": 0.49, "rev-vdW-DF2": 0.49, "HSE06": 0.54}, {"member": "Si₀.₅Ge₀.₅(100)-(2×1), with one H on each dimer atom, at 3.3 per nm²", "r²SCAN+rVV10": 0.44, "RPBE": 0.42, "rev-vdW-DF2": 0.42, "HSE06": 0.48}], "agreement": {"margin": 0.03, "all methods": {"on_each_member's_sign": {"agree": 3, "disagree": 0}, "on_each_pair's_order": {"agree": 3, "disagree": 0}}, "RPBE against r²SCAN+rVV10": {"on_each_member's_sign": {"agree": 3, "disagree": 0}, "on_each_pair's_order": {"agree": 3, "disagree": 0}, "mean_difference": -0.0167, "mean_absolute_difference_as_percent_of_the_mean_size": 2.8, "mean_absolute_difference_in_changes_between_members_as_percent_of_their_mean_size": 2.5}, "rev-vdW-DF2 against r²SCAN+rVV10": {"on_each_member's_sign": {"agree": 3, "disagree": 0}, "on_each_pair's_order": {"agree": 3, "disagree": 0}, "mean_difference": -0.0167, "mean_absolute_difference_as_percent_of_the_mean_size": 2.8, "mean_absolute_difference_in_changes_between_members_as_percent_of_their_mean_size": 2.5}, "HSE06 against r²SCAN+rVV10": {"on_each_member's_sign": {"agree": 3, "disagree": 0}, "on_each_pair's_order": {"agree": 3, "disagree": 0}, "mean_difference": 0.0367, "mean_absolute_difference_as_percent_of_the_mean_size": 6.2, "mean_absolute_difference_in_changes_between_members_as_percent_of_their_mean_size": 2.5}}}]}